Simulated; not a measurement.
{"formula": "BaTiIrO6", "space_group": "P312", "property": "lattice thermal conductivity", "of": {"temperature_K": 300}, "method": {"name": "the phonons' Boltzmann equation with three-phonon, four-phonon and isotope scattering but none by spins, and wave-like tunnelling between branches, on forces from r²SCAN", "program": "The DFT code, phono3py 4.13 and FourPhonon 1.3, with our own scripts for the force constants", "known_error": "In our test of r²SCAN near 300 K on 44 crystals that are bonded in three dimensions, it lay typically 13% above single crystals' measured values and 50% above polycrystals', and one in ten was off by a factor of 2. None of those was a metal or a magnet, or held hydrogen."}, "notes": ["The crystal is taken as perfectly ordered, and any mixing of its elements on one kind of site, as in a solid solution, would usually lower the conductivity, and greatly if their masses differ widely.", "The conductivity is a mean over directions, for the perfect lattice as it is at 0 K, whether or not that survives to this temperature.", "The force constants were fitted to the forces in 78 randomly displaced supercells, with Born charges found by perturbation theory with PBEsol+U, on the crystal as relaxed in that, with a U of 2.5 eV on Ir.", "The strongest bonds set the cubic forces' share, which says little of a loosely held atom.", "The carriers' medians are weighted by the heat that each mode carries, and that of the free path needn't be the product of the other two. These medians follow whichever modes still carry the heat, so more scattering can raise them.", "Branches are counted from the lowest at each wavevector.", "The phonons' mesh has 1,089 wavevectors, and a listed mode's share of the heat is that of all its equivalent wavevectors together. The modes nearest Γ also stand for the longer waves that the mesh misses, so their shares, and those of the lowest frequencies, depend on the mesh.", "Tunnelling between branches is in the conductivity, and is left out of the shares of the heat and of the medians.", "The heat capacity and the diffusivity too are the vibrations' alone.", "Wavevectors q are in the reciprocal axes of the conventional cell.", "The values leave out spin–orbit coupling.", "The remaining notes are on the crystal's structure and ground state.", "With spin–orbit coupling a gap in r²SCAN is usually too narrow, so it needn't be nearer the real one than the gap without.", "The magnetic orders were compared without spin–orbit coupling, which is strong on Ir, and can change which is lowest.", "r²SCAN can choose the wrong magnetic order, or give one to a crystal that really has none."], "caution": "The crystal's structure or ground state is in some doubt; see the notes after the results.", "structure": {"cell": {"a": 5.192, "c": 5.76}, "sites": [["Ba", "1a", 0, 0, 0], ["Ti", "1d", "1/3", "2/3", 0.5], ["Ir", "1f", "2/3", "1/3", 0.5], ["O", "6l", 0.3868, 0.0052, 0.6881]], "relaxed_in": "r²SCAN", "starting_structure": "a calculated one from the Alexandria database"}, "values": {"conductivity_W_per_m_K": 3.4, "conductivity_by_axis_W_per_m_K": {"a": 3.9, "b": 3.9, "c": 2.2}, "isotopically_pure_conductivity_W_per_m_K": 3.4, "conductivity_in_100_nm_grains_W_per_m_K": 2.6, "conductivity_by_axis_within_one_100_nm_grain_W_per_m_K": {"a": 3.1, "b": 3.1, "c": 1.6}, "frequency_below_which_heat_is_carried_in_100_nm_grains_cm-1": {"50%": 55, "90%": 149}, "percent_of_heat_by_the_lowest_three_branches_in_100_nm_grains": 71, "lattice_thermal_diffusivity_mm2_per_s": 1.6, "isochoric_heat_capacity_MJ_per_m3_K": 2.14, "heat_carriers": {"median_free_path_nm": 17, "median_speed_km_per_s": 2.5, "median_lifetime_ps": 7.4, "percent_of_heat_capacity_that_carries_half_the_heat": 1.8}, "frequency_below_which_heat_is_carried_cm-1": {"50%": 47, "90%": 134}, "percent_of_heat_by_frequency_cm-1": {"0 to 25": 11, "25 to 50": 42, "50 to 75": 23, "75 to 100": 8, "100 to 125": 4, "125 to 150": 4, "150 to 175": 1, "175 to 200": 1, "200 to 225": 1, "over 225": 4}, "percent_of_heat_by_branch": {"1": 28, "2": 26, "3": 24, "4": 5, "5": 2, "6": 4, "7 to 27": 11}, "modes_that_carry_the_most_heat": [{"branch": 3, "at": "q = (1/11, 0, 0)", "equivalent_wavevectors": 6, "frequency_cm-1": 38, "speed_km_per_s": 5.4, "lifetime_ps": 32, "percent_of_heat": 9.0}, {"branch": 2, "at": "q = (1/11, 0, 1/9)", "equivalent_wavevectors": 12, "frequency_cm-1": 24, "speed_km_per_s": 2.6, "lifetime_ps": 40, "percent_of_heat": 4.6}, {"branch": 3, "at": "q = (1/11, 0, 1/9)", "equivalent_wavevectors": 12, "frequency_cm-1": 45, "speed_km_per_s": 4.7, "lifetime_ps": 11, "percent_of_heat": 4.2}, {"branch": 1, "at": "q = (1/11, 0, 1/9)", "equivalent_wavevectors": 12, "frequency_cm-1": 22, "speed_km_per_s": 3.1, "lifetime_ps": 20, "percent_of_heat": 3.1}, {"branch": 3, "at": "q = (0, 0, 1/9)", "equivalent_wavevectors": 2, "frequency_cm-1": 28, "speed_km_per_s": 4.1, "lifetime_ps": 44, "percent_of_heat": 2.5}, {"branch": 2, "at": "q = (1/11, 0, 0)", "equivalent_wavevectors": 6, "frequency_cm-1": 21, "speed_km_per_s": 3.1, "lifetime_ps": 20, "percent_of_heat": 1.8}, {"branch": 2, "at": "q = (1/11, 1/11, 0)", "equivalent_wavevectors": 6, "frequency_cm-1": 32, "speed_km_per_s": 2.8, "lifetime_ps": 21, "percent_of_heat": 1.2}, {"branch": 2, "at": "q = (1/11, 0, 2/9)", "equivalent_wavevectors": 12, "frequency_cm-1": 40, "speed_km_per_s": 2.5, "lifetime_ps": 14, "percent_of_heat": 1.1}], "heat_capacity_weighted_anharmonic_linewidth_percent_of_frequency": 3.0, "cubic_forces_at_classical_thermal_displacements_percent_of_harmonic": 16, "four_phonon_percent_of_heat_carrying_phonons_scattering": 10, "tunnelling_percent_of_conductivity": 7}, "ground_state": {"method": "r²SCAN", "program": "dft", "energy_above_hull_meV_per_atom": 35, "magnetic_order": "antiferromagnetic", "kind_of_order_is_decided_in_this_method": false}, "notes_on_the_results": {"notes": ["The forces are those of the antiferromagnetic state that was calculated, at 0 K. Its spins then have less symmetry than the crystal, so the fit averages the force constants over their domains, and misses the harmonic forces by 1.4%. Heat that the spins carry is left out, and so is their scattering of phonons. That scattering would lower the lattice's part, above all where the spins are disordered. In our test at 300 K, MnF₂, MnO and MnTe, and NiO and Fe₂O₃ with a U, came out at 0.7 to 1.4 times their measured conductivities, but Cr₂O₃ at 3.4 times.", "The conductivity would be 10% higher without four-phonon scattering, and unchanged in the relaxation-time approximation.", "Our own correction for the longest sound waves, which phono3py's mesh samples poorly, gives 10% of the conductivity.", "The grains' walls are taken to scatter every phonon. The conductivity in grains includes 0.23 W/(m K) of tunnelling, which was calculated again with the walls' scattering added to the modes' widths. The values by axis within one grain include tunnelling.", "Tunnelling isn't calculated again for the mean values without four-phonon scattering and with one isotope of each element, but is held at 0.23 W/(m K).", "By the fitted force constants, the lowest optical mode at Γ is 69 cm⁻¹, moving the atoms mostly along c, with 51% of its kinetic energy on Ti and 37% on Ir; and the lowest mode of the waves that double the cell, at L, is 26 cm⁻¹, moving the atoms mostly perpendicular to c, with 42% of its kinetic energy on Ba, 27% on Ir and 24% on O. Under 40 cm⁻¹ the fit can be off by tens of cm⁻¹, and can hide a weak instability. A mode can be low because its atoms are heavy, so these shares needn't show which atom is held most loosely. But a separate calculation by frozen waves gave 44 cm⁻¹ for the lowest optical mode at Γ. So at least one of the two calculations is off there, and the conductivity may be too.", "A separate calculation of its harmonic spectrum, by frozen waves, found no imaginary mode at its own wavevectors.", "The remaining notes are on the crystal's structure and ground state.", "The magnetic order is undecided, since the states that were compared may fill their orbitals differently.", "Without a U, the gap in r²SCAN of a compound with moments on an open d shell can be several times too narrow."]}, "run_times": {"this_property": ["Drawing of randomly displaced supercells: 2 s on 4 vCPUs (AMD EPYC).", "r²SCAN single point, 82 runs (spin-polarised): from 10 s (54 atoms, 8 k-points) to 74 s (90 atoms, 2×2×2 k-mesh) on 16 vCPUs (AMD EPYC), summing to 44 min.", "PBEsol+U single point (18 atoms, 36 k-points, spin-polarised): 19 s on 4 vCPUs (AMD EPYC).", "PBEsol+U single point, 2 runs (18 atoms, spin-polarised): 18 s (150 k-points) and 24 s (192 k-points) on 16 vCPUs (AMD EPYC).", "PBEsol+U relaxation (18 atoms, 72 k-points, spin-polarised, 6 steps): 21 s on 16 vCPUs (AMD EPYC).", "PBEsol+U single point with band energies, 3 runs (18 atoms, 150 k-points, spin-polarised): from 19 s (bands at 10 k-points) to 47 s (bands at 176 k-points) on 16 vCPUs (AMD EPYC), summing to 98 s.", "PBEsol+U DFPT permittivity and Born charges with their ground state (18 atoms, 150 k-points, further k-points of its own for the field's response, spin-polarised): 88 s on 16 vCPUs (AMD EPYC).", "phono3py and FourPhonon, phonon Boltzmann transport with three-phonon scattering and randomly sampled four-phonon processes, after a fit of force constants to given forces (9 atoms, 1,089 three-phonon q-points): 5.0 min on 16 vCPUs (AMD EPYC).", "Together these used 14 vCPU-hours."]}}